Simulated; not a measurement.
{"formula": "GaSnBr3", "space_group": "R3c", "property": "Mössbauer parameters", "of": {"nucleus": "119Sn"}, "method": {"name": "r²SCAN+rVV10", "program": "dft", "known_error": "In our tests its isomer shifts missed 27 measured ones by 0.12 mm/s on average, and its splittings were typically a quarter off, and too large for tin(II)."}, "notes": ["The parameters are for atoms at rest. Velocities are for the γ ray of 23.87 keV. The splitting has the sign of eQVzz, for the excited level's tabulated quadrupole moment Q of −132 mb (Stone, IAEA, INDC(NDS)-0833, 2021).", "The isomer shift is against CaSnO₃ or SnO₂, from the density at the nucleus by a straight line that is fitted to the measured shifts of 27 sites. How well it ranks similar crystals hasn't been tested.", "Spin–orbit coupling is left out, which can move the gradients at and beside Sn. In our tests it moved some heavy elements' by next to nothing, and Bi's in Bi₂Se₃ by over half.", "The remaining notes are on the crystal's structure and ground state.", "The gap of a halide in r²SCAN+rVV10 is typically 25 to 35% too narrow, by our tests."], "caution": "The crystal's structure or ground state is in some doubt; see the notes after the results.", "structure": {"cell": {"a": 8.362, "c": 16.401}, "sites": [["Ga", "6a", 0, 0, 0], ["Sn", "6a", 0, 0, 0.2332], ["Br", "18b", 0.0791, 0.4037, 0.2934]], "relaxed_in": "r²SCAN+rVV10", "starting_structure": "a calculated one from the Alexandria database"}, "values": {"sites": {"Sn": {"isomer_shift_mm_per_s": 3.83, "quadrupole_splitting_mm_per_s": 0.77, "Vzz_1e21_V_per_m2": -9.27, "asymmetry": 0, "Vzz_axis": "along c"}}}, "ground_state": {"method": "r²SCAN+rVV10", "program": "dft", "energy_above_hull_meV_per_atom": 101, "magnetic_order": "none"}, "notes_on_the_results": {"notes": ["By Löwdin's projections, Sn's valence shell holds 1.90 s and 1.49 p electrons, of which the p orbital along the axis of Vzz holds 0.56 electrons, and the two across it 0.47 each on average. These counts move charge from anions to cations, so they compare only between sites with like neighbours, and to about 0.03 electron. In our tests an imbalance of under 0.2 electron followed the gradient poorly. In a few test crystals an s electron was worth about +3.6 mm/s of shift, and a p electron −0.4.", "The remaining notes are on the crystal's structure and ground state.", "The crystal's relaxation moved far from the starting structure.", "Learned potentials relaxed some other structures of this formula and put them higher, and DFT didn't calculate them, so one may still be lower."]}, "run_times": {"this_property": ["r²SCAN+rVV10 single point with electric field gradients (10 atoms, 5×5×5 k-mesh): 35 s on 4 vCPUs (Intel Xeon).", "r²SCAN+rVV10 single point (10 atoms, 5×5×5 k-mesh): 47 s on 4 vCPUs (Intel Xeon).", "Together these used 5.5 vCPU-minutes."]}}